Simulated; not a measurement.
{"formula": "Sc2NiGe2", "space_group": "C2/m", "property": "magnetic ordering temperature, exchange couplings and magnons", "method": {"name": "r²SCAN linear response, with a classical Monte Carlo", "program": "The DFT code and UppASD 6.0.2"}, "notes": ["The spins are turned slightly, with all the electrons free to relax, and the energy is mapped on E = −Σ J e·e over pairs of unit vectors, so a positive J favours parallel spins.", "The Curie–Weiss temperature is much rougher than an ordering temperature, and can have the wrong sign where couplings compete.", "A coupling's neighbours are the number of such pairs that an atom of its first site has, on average.", "An element's sites are numbered as they come in the structure.", "The remaining notes are on the crystal's structure and ground state.", "r²SCAN can give a metal moments that are too large, or that the real one lacks, and can choose the wrong order."], "caution": "Some of these results are doubtful; see the notes after them.", "structure": {"cell": {"a": 9.852, "b": 4.044, "c": 9.604, "beta": 117.56}, "sites": [["Sc", "4i", 0.0058, 0, 0.3296], ["Sc", "4i", 0.1836, 0, 0.1048], ["Ni", "4i", 0.2771, 0, 0.6483], ["Ge", "4i", 0.3514, 0, 0.4328], ["Ge", "4i", 0.4786, 0, 0.1222]], "relaxed_in": "r²SCAN", "starting_structure": "a calculated one from the Open Quantum Materials Database"}, "values": {"curie_temperature_K": 138, "mean_field_temperature_K": 200, "curie_weiss_temperature_K": 200, "model_keeps_the_order": true, "magnon_bandwidth_meV": 253, "spin_wave_stiffness_meV_Å2": 524, "exchange_stiffness_pJ_per_m": 1.5, "mean_spins_with_what_they_induce_μB": {"Sc2": 0.59}, "chief_couplings": [{"pair": "Sc2–Sc2", "distance_Å": 3.22, "neighbours": 1, "J_meV": 8.0}, {"pair": "Sc2–Sc2", "distance_Å": 3.51, "neighbours": 2, "J_meV": 12.2}, {"pair": "Sc2–Sc2", "distance_Å": 4.04, "neighbours": 2, "J_meV": 3.1}, {"pair": "Sc2–Sc2", "distance_Å": 5.17, "neighbours": 2, "J_meV": 1.3}, {"pair": "Sc2–Sc2", "distance_Å": 5.32, "neighbours": 4, "J_meV": 1.8}, {"pair": "Sc2–Sc2", "distance_Å": 6.71, "neighbours": 2, "J_meV": -0.9}, {"pair": "Sc2–Sc2", "distance_Å": 7.39, "neighbours": 1, "J_meV": 1.5}, {"pair": "Sc2–Sc2", "distance_Å": 10.42, "neighbours": 4, "J_meV": 0.21}]}, "ground_state": {"method": "r²SCAN", "program": "dft", "energy_above_hull_meV_per_atom": 13, "magnetic_order": "ferromagnetic"}, "notes_on_the_results": {"notes": ["No d or f shell in it has a moment of over 0.25 μB, so the model takes the atoms with the largest moments for its spins. Such moments needn't act as rigid spins, so its temperatures may be far off.", "In this calculation it is a metal. The moment on Sc1 (0.12 μB) counts as induced, and not as a spin. Induced moments are by Hirshfeld's partitioning.", "All of one atom's couplings add up to: Sc2 +51.7 meV. The model fades them out between 12 and 24 Å, and each sum is of the faded ones, though the chief couplings are given whole.", "In the model this order is stable against every small turn, so no spiral, canting or other order lies lower.", "Moments this small change their size as they turn, which the model leaves out, so the temperatures may be wrong by a factor of two or more.", "The magnons are from linear spin-wave theory without anisotropy. Their stiffness is the geometric mean of three principal values that run from 280 to 940 meV Å². The higher magnons would be broadened by the electrons' spin flips. The model holds these small moments at a fixed size, so its magnons may be far off.", "The response is on a k-mesh of 540 points, with a smearing of 0.1 eV.", "A metal's distant couplings converge slowly. In our test on 142 metals of up to 16 atoms, by the force theorem, a k-mesh 1.5 times as fine, with the couplings faded out by 36 Å, changed the mean-field temperature by a median 1%. It changed those stiffnesses and magnon speeds that we would give as values by a median 3%, and one in ten by over 14%, and it reversed the order's stability against small turns in 9 of the metals."]}, "run_times": {"this_property": ["r²SCAN single point (10 atoms, 100 k-points, spin-polarised, light settings): 13 s on 4 vCPUs (AMD EPYC).", "r²SCAN single point with exchange couplings (10 atoms, 540 k-points, spin-polarised): 8.7 min on 16 vCPUs (Intel Xeon).", "UppASD, classical Heisenberg Monte Carlo temperature scan with the model's ground state and spin waves (2 spins and 690 couplings per cell, supercells of some thousands of spins): 5.0 min on 2 vCPUs (AMD EPYC).", "Together these used 2.5 vCPU-hours."]}}